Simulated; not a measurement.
{"what": "The least recoil energy that knocks GeBr off a surface, as in sputtering and in the ion step of plasma atomic layer etching", "surface": "bare Ge(100), with buckled dimers (p(2×2)), then modified (added Br: 8 in the cell, or 6.3 per nm²)", "kick": "It's given to the group GeBr, led by its Ge, along the outward normal. All its atoms get the same velocity, whereas a real collision usually hits one. Of a recoil of the Ge alone, only 48% would be the motion of the group as a whole, so its threshold could be quite different.", "series": "Other records change the material, its ending, the modifier, its coverage, the kicked atoms or the angle.", "method": "Born–Oppenheimer molecular dynamics in plane-wave PAW DFT, with r²SCAN in VASP, a cutoff of 400 eV and no dipole correction. It has a shifted 2×2 mesh, Gaussian smearing of 0.08 eV, whose free energy it follows, and the PAW files Br, Ge and H.", "search": "The kicked atoms are given one common velocity, and the rest start still, at 0 K. Velocity Verlet moves them on VASP's forces, with no thermostat and a time step that keeps each move under about 0.1 Å. As bonds stretch, the electrons are solved again from spin-polarised starts, and a lower state is taken. A trial near the threshold then goes back to about where that state became the lower. The energy that it still gains is added to the outward motion of the kicked atoms and their ligands. A trial ends once the leading atom has turned back, or has come clear, with whatever it carries, by 2.5 Å more than the covalent radii's sum and at least 4 Å, or by 0.8 Å less once it's over the whole slab and pulled by under 0.2 eV/Å. One that does neither in 1.6 ps or 700 steps, or that nears the slab's next image, counts as not leaving. One that is clear counts as leaving if it has energy to spare. That is its kinetic energy along the normal, less the binding that remains and the numerical drift of the total energy, of which a hot molecule, or one with atoms that weren't kicked, is charged only its rise's share. The binding comes from the slab and the fragment calculated apart, each neutral and as it stands. Kicks are tried until one that takes it off and one that doesn't lie within 6%. That assumes that a stronger kick never does less, which can fail where the atom runs into others or can take them with it. Where that seemed likely, a weaker kick was tried too.", "limits": "This is one site and one direction, and counts only the first flight. What leaves is taken to be neutral, and the electrons stay in their lowest state that was found. Their total spin is free to change, which a real flight may be too quick for, and would then cost more. There are no vibrations, which would spread the threshold, and no spin–orbit coupling, which would lower it for a heavy open-shell atom. It isn't the ion energy at which sputtering begins, since an ion passes on only part of its energy, and that has to be turned outwards.", "check_against_measurements": "Three thresholds in r²SCAN were checked against electron-beam damage. A threshold's largest part is the energy to free an atom, which was checked by 24 elements' cohesive energies, without zero-point or spin–orbit terms. In r²SCAN those are a mean of 0.36 eV (6%) off, and the differences between elements 0.51 eV (25%), of which 94% have the right sign. The three thresholds meet the marks that were set beforehand, but those differences miss theirs, of 20%, so a comparison between elemental solids is rough. Ge's own cohesive energy is 3.89 eV, 0.8% over its sublimation enthalpy at 298 K (CODATA, 1989). Its bonds to other elements weren't checked.", "slab": "Br₈Ge₅₆H₁₆, over 128 Å². The slab was cut from the bulk crystal, with 7 atomic layers and an H-capped back. The lowest 2 layers and their H are held. Of the surface before its modification: The p(2×2) buckling stands in for the real face's closely related c(4×2). The modified layer is the lowest, in r²SCAN+rVV10 in our DFT code, of those that learned potentials proposed after 8,039 trial structures. A plasma leaves a layer that is less ordered, and often thicker. Its lattice is r²SCAN+rVV10's, from our DFT code. Its free atoms were relaxed in r²SCAN in VASP, to a largest force of 0.03 eV/Å.", "threshold_in_r²SCAN": {"eV": 6.84, "between_eV": [6.646, 7.012], "found": "where the spare energy vanishes, by interpolation", "the_Ge_leaves_just_above_it_as": "GeBr", "ratio_to_the_frozen_removal_energy": 1.43}, "the_kicked_atoms": {"about": "In r²SCAN, before the kick. Bonds are judged by distance, up to 1.25 times the covalent radii's sum, but none is counted between a compound's cations, and only one for an H on a non-metal. Bader's charges scatter by about 0.1 e between like atoms, and divide a bond between the host's own atoms unreliably.", "kicked_mass_Da": 152.5, "depth_of_the_Ge_under_the_highest_atom_Å": 2.18, "bonds_to_the_rest_Å": {"Ge–Ge": [2.45, 2.45, 2.52]}, "bonds_within_the_group_Å": {"Ge–Br": [2.31]}, "Bader_charges_e": {"the_kicked_Ge": 0.39, "the_whole_group": -0.01, "mean_of_the_atoms_that_hold_it": {"Ge": 0.13}}, "the_slab's_gap_on_these_k_points_eV": 1.27}, "frozen_removal_energy": {"about": "The energy to take the kicked atoms far away with every atom frozen, theirs and the slab's, as single points on the r²SCAN structure. The slab and the free atoms are each neutral, and each the lowest that a few starting spins led to. The other methods start from r²SCAN's electronic states, and only rVV10 has long-range dispersion. Nothing relaxes, so it's more than a desorption energy.", "eV": {"r²SCAN": 4.79, "r²SCAN+rVV10": 5.1, "PBEsol": 4.67, "RPBE": 3.62, "HSE06": 4.83}, "the_methods": "agree that it costs energy", "spread_eV": 1.48, "spread_%_of_r²SCAN's": 30.8, "moments_in_r²SCAN_μB": {"free GeBr": 1, "the slab that is left": 0.99}}, "trials_in_r²SCAN": [{"kick_eV": 6.646, "outcome": "GeBr comes clear, but would fall back", "after_fs": 435, "steps_calculated": 89, "highest_rise_of_the_group's_centre_Å": 4.78, "kinetic_energy_along_the_normal_eV": 0.11, "binding_that_remains_eV": 0.31, "spare_eV": -0.25, "gained_by_changes_of_spin_state_eV": 0.03, "drift_of_the_total_energy_%_of_the_kick": 1.2}, {"kick_eV": 7.012, "outcome": "GeBr leaves", "after_fs": 331, "steps_calculated": 75, "highest_rise_of_the_group's_centre_Å": 4.85, "kinetic_energy_along_the_normal_eV": 0.57, "binding_that_remains_eV": 0.31, "spare_eV": 0.21, "gained_by_changes_of_spin_state_eV": 0.02, "drift_of_the_total_energy_%_of_the_kick": 0.8}], "the_slowest_flight_that_left": {"about": "In r²SCAN, after the kick of 7.012 eV. The rise, the kinetic energy and the pull are along the normal, for the centre of mass of the kicked atoms with any ligands that hung on them, less any that have broken away. Their moment is that within the PAW spheres, which hold only part of it.", "columns": ["fs", "rise_Å", "kinetic_energy_eV", "the_cell's_potential_energy_eV", "pull_back_eV_per_Å", "moment_μB"], "rows": [[17.18, 0.5, 6.27, 0.71, 2.63, 0.0], [39.28, 1.08, 4.43, 2.25, 3.38, 0.0], [60.11, 1.53, 3.24, 3.16, 1.99, 0.0], [88.26, 2.06, 2.43, 3.75, 1.24, 0.0], [118.31, 2.55, 1.83, 4.18, 1.15, 0.0], [154.31, 3.06, 1.34, 4.44, 0.82, 0.0], [190.74, 3.5, 1.02, 4.94, 0.77, 0.0], [240.33, 4.02, 0.77, 5.33, 0.28, 0.29], [295.15, 4.53, 0.64, 5.34, 0.23, 0.25]], "hardest_pull_eV_per_Å": 3.46, "at_a_rise_of_Å": 1.0, "as_GeBr_comes_clear": {"angle_from_the_normal_deg": 14, "kinetic_energy_of_its_sideways_motion_eV": 0.03, "kinetic_energy_of_its_rotation_and_vibration_eV": 0.3, "kinetic_energy_of_the_slab_eV": 0.74, "largest_move_of_an_atom_of_the_slab_Å": 0.88}}, "tests_of_the_method": {"The frozen removal energy in r²SCAN on a Γ-centred 3×3 mesh": {"eV": 4.8, "difference_eV": 0.01, "difference_%": 0.2}}, "structure": {"about": "In Å, with atoms counted from 0.", "cell": [[11.313, 0.0, 0.0], [0.0, 11.313, 0.0], [0.0, 0.0, 25.4]], "symbols": ["Ge", "Ge", "Ge", "Ge", "Ge", "Ge", "Ge", "Ge", "Ge", "Ge", "Ge", "Ge", "Ge", "Ge", "Ge", "Ge", "H", "H", "H", "H", "H", "H", "H", "H", "H", "H", "H", "H", "H", "H", "H", "H", "Ge", "Ge", "Ge", "Ge", "Ge", "Ge", "Ge", "Ge", "Ge", "Ge", "Ge", "Ge", "Ge", "Ge", "Ge", "Ge", "Ge", "Ge", "Ge", "Ge", "Ge", "Ge", "Ge", "Ge", "Ge", "Ge", "Ge", "Ge", "Ge", "Ge", "Ge", "Ge", "Ge", "Ge", "Ge", "Ge", "Ge", "Ge", "Ge", "Ge", "Br", "Br", "Br", "Br", "Br", "Br", "Br", "Br"], "positions": [[8.485, 5.657, 2.938], [0.0, 8.485, 2.938], [8.485, 0.0, 2.938], [0.0, 2.828, 2.938], [2.828, 5.657, 2.938], [5.657, 8.485, 2.938], [2.828, 0.0, 2.938], [5.657, 2.828, 2.938], [9.899, 4.243, 4.352], [1.414, 7.071, 4.352], [9.899, 9.899, 4.352], [1.414, 1.414, 4.352], [4.243, 4.243, 4.352], [7.071, 7.071, 4.352], [4.243, 9.899, 4.352], [7.071, 1.414, 4.352], [7.63, 4.815, 2.007], [9.34, 6.498, 2.007], [0.842, 9.34, 2.007], [10.472, 7.63, 2.007], [7.648, 10.459, 2.0], [9.322, 0.855, 2.0], [10.459, 1.992, 2.0], [0.855, 3.665, 2.0], [1.992, 4.802, 2.0], [3.665, 6.511, 2.0], [4.802, 7.648, 2.0], [6.511, 9.322, 2.0], [1.974, 10.472, 2.007], [3.683, 0.842, 2.007], [4.815, 1.974, 2.007], [6.498, 3.683, 2.007], [0.016, 5.641, 5.764], [2.848, 8.465, 5.763], [11.297, 0.017, 5.763], [2.808, 2.849, 5.763], [5.64, 5.674, 5.763], [8.464, 8.506, 5.763], [5.673, 11.298, 5.764], [8.505, 2.809, 5.763], [1.413, 4.245, 7.251], [4.244, 7.071, 7.251], [1.416, 9.899, 7.105], [4.241, 1.417, 7.105], [7.073, 4.242, 7.105], [9.897, 7.074, 7.105], [7.07, 9.902, 7.251], [9.901, 1.414, 7.251], [2.829, 5.658, 8.712], [5.658, 8.486, 8.712], [2.828, 0.001, 8.484], [5.657, 2.83, 8.484], [8.485, 5.658, 8.484], [11.313, 8.487, 8.484], [8.486, 0.001, 8.712], [0.001, 2.83, 8.712], [4.307, 4.179, 10.033], [7.135, 7.008, 10.033], [4.178, 9.964, 10.032], [7.007, 1.479, 10.032], [9.835, 4.307, 10.032], [1.35, 7.136, 10.032], [9.964, 9.836, 10.033], [1.478, 1.351, 10.034], [6.18, 5.134, 11.295], [9.009, 7.962, 11.294], [5.134, 0.523, 11.294], [7.962, 3.352, 11.294], [10.791, 6.18, 11.294], [2.305, 9.009, 11.294], [0.523, 10.791, 11.295], [3.352, 2.305, 11.294], [5.642, 5.671, 13.475], [5.671, -0.015, 13.474], [2.843, 8.47, 13.473], [2.814, 2.843, 13.474], [8.5, 2.814, 13.474], [8.47, 8.499, 13.474], [-0.015, 11.327, 13.475], [11.328, 5.642, 13.474]], "held_atoms": [0, 1, 2, 3, 4, 5, 6, 7, 8, 9, 10, 11, 12, 13, 14, 15, 16, 17, 18, 19, 20, 21, 22, 23, 24, 25, 26, 27, 28, 29, 30, 31], "kicked_atoms": [64, 72], "direction_of_the_kick": [0, 0, 1], "moves_of_over_0.2_Å_by_the_end_of_the_trial_at_7.012_eV": {"Ge 48": [-0.16, 0.13, -0.03], "Ge 49": [-0.13, 0.15, -0.03], "Ge 54": [0.0, 0.05, 0.22], "Ge 55": [-0.05, 0.0, 0.21], "Ge 56": [0.16, 0.32, -0.11], "Ge 57": [-0.32, -0.16, -0.11], "Ge 59": [0.22, 0.22, 0.26], "Ge 60": [-0.22, -0.22, 0.26], "Ge 62": [-0.11, -0.03, 0.24], "Ge 63": [0.03, 0.1, 0.24], "Ge 64": [-0.56, 0.56, 4.94], "Ge 65": [-0.27, -0.18, 0.15], "Ge 67": [-0.06, 0.06, 0.82], "Ge 71": [0.18, 0.26, 0.15], "Br 72": [1.07, -1.07, 4.76], "Br 74": [0.23, -0.23, -0.09], "Br 75": [0.34, 0.17, 0.28], "Br 76": [0.58, -0.58, 0.32], "Br 77": [-0.17, -0.34, 0.28], "Br 78": [0.35, -0.35, 0.23]}}, "run_times": ["r²SCAN relaxation in VASP (80 atoms): 494 s on 32 vCPUs (AMD EPYC).", "single point in VASP (r²SCAN), 6 runs (78 to 80 atoms): 65 to 711 s each on 32 vCPUs (AMD EPYC, Intel Xeon).", "single points of a free atom or molecule in VASP, in several spin states (r²SCAN), 3 runs (2 atoms): 61 to 170 s each on 16 vCPUs (AMD EPYC, Intel Xeon).", "a leg of a r²SCAN trajectory in VASP, 6 runs (80 atoms): 1,974 to 5,165 s each on 32 vCPUs (AMD EPYC, Intel Xeon).", "single points in VASP (r²SCAN, r²SCAN+rVV10, PBEsol, RPBE), 2 runs (78 to 80 atoms): 228 to 971 s each on 32 vCPUs (AMD EPYC).", "single points of a free atom or molecule in VASP, in several spin states (r²SCAN, r²SCAN+rVV10, PBEsol, RPBE) (2 atoms): 93 s on 16 vCPUs (AMD EPYC).", "r²SCAN single point in VASP, with Bader's charges by critic2 (80 atoms): 136 s on 32 vCPUs (AMD EPYC).", "single points in VASP (r²SCAN, HSE06), 2 runs (78 to 80 atoms): 1,425 to 2,512 s each on 32 vCPUs (AMD EPYC, Intel Xeon).", "single points of a free atom or molecule in VASP, in several spin states (r²SCAN, HSE06) (2 atoms): 126 s on 16 vCPUs (AMD EPYC)."]}